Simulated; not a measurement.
{"formula": "RbCaF3", "space_group": "Pm-3m", "property": "the elastic constants, and the bulk, shear and Young's moduli", "method": {"name": "small strains, starting from the crystal as relaxed in revPBE+D3", "program": "our DFT code", "run_in": "revPBE+D3", "as_run": ["Our DFT code strained the relaxed crystal, in revPBE+D3."], "in_general": "The cell is strained slightly along each independent direction, its atoms are relaxed, and the elastic constants are read from the stresses, in the ground state's own method and magnetic order. The moduli are Hill's means for a dense polycrystal at 0 K. They say how a perfect crystal gives at first, and nothing of when it yields or breaks. Our DFT code, VASP or ABINIT gives the forces and stresses, and our own scripts fit the constants to them. Outside our DFT code they also relax the atoms, and they correct VASP's stress for its cutoff."}, "notes": ["Our DFT code strained the relaxed crystal, in revPBE+D3."], "values": {"bulk_modulus_in_GPa": 46, "shear_modulus_in_GPa": 26, "Young's_modulus_in_GPa": 66}, "structure": {"cell": {"a": 4.518}, "sites": [["Rb", "1a", 0, 0, 0], ["Ca", "1b", 0.5, 0.5, 0.5], ["F", "3c", 0, 0.5, 0.5]], "relaxed_in": "revPBE+D3", "starting_structure": "a measured one from the Crystallography Open Database"}, "notes_on_the_results": {"notes": ["Elastic constants in GPa (atoms relaxed under strains of about 1%): C₁₁ = 98.0, C₁₂ = 19.3, C₄₄ = 20.0.", "A polycrystal, by Hill's mean: bulk modulus 45.5 GPa, shear modulus 26.3 GPa, Young's modulus 66.2 GPa, Poisson's ratio 0.26."]}, "run_times": {"this_calculation": ["Our DFT code, revPBE+D3 relaxation in a fixed cell for the elastic constants, 2 runs (5 atoms, 256 k-points, 1 step): 6 s each on 4 vCPUs (Intel Xeon)."]}}